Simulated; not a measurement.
{"formula": "Sr2MnRuO6", "space_group": "I4/m", "property": "band gap", "method": {"name": "HSE06, without phonons or spin–orbit coupling", "program": "dft", "known_error": "In our tests on 44 magnetic insulators of 3d metals, HSE06 missed the measured gap, mostly an edge of absorption, by 0.7 eV on average, and was usually too wide."}, "notes": ["Whether the gap is direct is judged in the zone of the magnetic cell, which is twice as large as the crystal's primitive cell and folds its bands.", "An atomic sphere holds only a third to three quarters of a 4d or 5d ion's spin.", "The remaining notes are on the crystal's structure and ground state.", "r²SCAN+U can choose the wrong magnetic order, or give one to a crystal that really has none."], "caution": "Some of these results are doubtful; see the notes after them.", "structure": {"cell": {"a": 5.384, "c": 8.285}, "sites": [["Sr", "4d", 0, 0.5, 0.25], ["Mn", "2a", 0, 0, 0], ["Ru", "2b", 0, 0, 0.5], ["O", "4e", 0, 0, 0.2638], ["O", "8h", 0.2041, 0.2909, 0]], "relaxed_in": "r²SCAN+U (U = 1.7 eV on Mn)", "starting_structure": "a calculated one from the Materials Project"}, "values": {"band_gap_eV": 0.7, "gap_type": "indirect", "least_direct_gap_eV": 0.91, "sizes_of_the_largest_moments_within_atomic_spheres_μB": {"Mn": 3.24, "Ru": 1.63, "O": 0.17}}, "ground_state": {"method": "r²SCAN+U", "program": "dft", "energy_above_hull_meV_per_atom": 0, "band_gap_eV": 0.0, "magnetic_order": "antiferromagnetic"}, "notes_on_the_results": {"notes": ["HSE06 can hold up moments and open a false gap in a compound of a 4d or 5d metal that is really a metal, as many ruthenates and molybdates are.", "The structure was relaxed as a metal's, since r²SCAN+U leaves it no gap.", "The remaining notes are on the crystal's structure and ground state.", "The Mn ions lie on a symmetry axis and, by a rough count from the net moment, may have their d level partly filled, and no run started from a Jahn–Teller distortion that alternates from ion to ion. So r²SCAN+U could have missed a gap that needs such a distortion, or an order of the orbitals or charges.", "The crystal comes out as a metal with its U, which suits insulators: a U favours moments, and an order of charges or orbitals that would open a gap can be missed.", "The ground state leaves out spin–orbit coupling, which is strong on Ru, and can change or remove the moments, and with them the order and any gap."]}, "run_times": {"this_property": ["HSE06 single point with band energies, 3 runs (20 atoms, 64 k-points, spin-polarised): from 38 s (bands at 1 k-point) to 49 s (bands at 3 k-points) on 16 vCPUs (AMD EPYC), summing to 2.1 min.", "PBEsol+U single point, 6 runs (20 atoms, 18 k-points, spin-polarised): 7 to 12 s each on 4 vCPUs (AMD EPYC), summing to 63 s.", "PBEsol+U search for the lowest filling of the orbitals (20 atoms, 18 k-points, spin-polarised, light settings): 12 s on 4 vCPUs (AMD EPYC).", "Together these used 39 vCPU-minutes."]}}